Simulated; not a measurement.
{"formula": "CdGa4As4Se", "space_group": "R3m", "property": "refractive index and optical absorption", "method": {"name": "r²SCAN by independent particles, moved to HSE06's gap, without excitons, local fields, phonons or spin–orbit coupling", "program": "dft", "known_error": "In our tests on 54 crystals with direct gaps over 1.2 eV, it missed the refractive index measured below the gap by 3% on average, while Abbe numbers were about a quarter too high, and absorption near the edge was often only half the measured."}, "notes": ["The onsets share the error of HSE06's gap. In our tests on 150 semiconductors to which it gave 1 to 4 eV, HSE06 missed the measured gap by 0.3 eV on average, and was up to about 1 eV too narrow in ionic ones."], "caution": "Some of these results are doubtful; see the notes after them.", "values": {"refractive_index_at_long_wavelengths": 3.17, "electronic_permittivity": 10.0, "refractive_index_at_589_nm": 3.61, "birefringence_at_long_wavelengths": 0.011, "birefringence_at_589_nm": 0.007, "abbe_number": null, "onset_of_direct_absorption_at_1_per_μm_eV": 1.23, "onset_above_band_gap_eV": 0.11, "onset_of_direct_absorption_at_10_per_μm_eV": 2.46, "direct_absorption_at_589_nm_per_μm": 6.1, "efficiency_of_an_ideal_solar_cell_0.5_μm_thick_by_direct_absorption_percent": 29.4}, "structure": {"cell": {"a": 4.042, "c": 50.446}, "sites": [["Cd", "3a", 0, 0, 0], ["Ga", "3a", 0, 0, 0.1964], ["Ga", "3a", 0, 0, 0.4004], ["Ga", "3a", 0, 0, 0.5941], ["Ga", "3a", 0, 0, 0.7984], ["As", "3a", 0, 0, 0.0513], ["As", "3a", 0, 0, 0.2453], ["As", "3a", 0, 0, 0.4493], ["As", "3a", 0, 0, 0.8473], ["Se", "3a", 0, 0, 0.6422]], "relaxed_in": "r²SCAN", "starting_structure": "a calculated one from the Materials Project"}, "ground_state": {"method": "r²SCAN", "program": "dft", "energy_above_hull_meV_per_atom": 24, "magnetic_order": "none"}, "notes_on_the_results": {"notes": ["Every transition is moved up by 0.37 eV, which makes the least direct gap 1.12 eV, as in HSE06. That is also its band gap.", "The transition across r²SCAN's least direct gap, at Γ, is allowed: its Kane energy 2|p|²/m is 9.6 eV, as a mean over polarisations (14 across c and 0.00 along c). That is summed over the 2 transitions within about 0.03 eV of the lowest.", "Some polarisation reaches 1 per μm at 1.16 eV, and at 1.33 eV all of them do, a spread of 0.16 eV. By axis, it is first reached at 1.16 eV across c and 1.33 eV along c.", "Up to 8 eV, the mean ε₂, smoothed, has peaks of 12 at 3.0 eV and 21 at 4.9 eV.", "Light of 589 nm lies above the direct gap, so the index there is the real part of a complex one, which we haven't tested and which can change fast with the wavelength. The mean index rises by 0.4432 from 656 to 486 nm, for an Abbe number of 5.9, which doesn't count, since the crystal absorbs at or near those wavelengths.", "Sunlight (AM1.5G) offers 43.9 mA/cm² above the band gap of 1.12 eV, of which a film 500 nm thick on a mirror, with no reflection at its front, absorbs 38.9. With only the radiative loss of a perfect absorber with that gap, a film's efficiency would be 29.4%.", "Spin–orbit coupling, which is left out, narrows the least direct gap by 0.12 eV, and may move the onsets by as much.", "The remaining notes are on the crystal's structure and ground state.", "At its size, the gap in r²SCAN is typically 20 to 40% too narrow, by our tests, and can be under half the real one."]}, "run_times": {"this_property": ["HSE06 single point with band energies (10 atoms, 100 k-points, bands at 1 k-point): 86 s on 16 vCPUs (AMD EPYC).", "r²SCAN single point with independent-particle optics, 2 runs (10 atoms, 169 k-points): 33 s (1 k-point for the optics, 16 empty bands) and 4.3 min (45 empty bands) on 4 vCPUs (AMD EPYC).", "Together these used 42 vCPU-minutes."]}}